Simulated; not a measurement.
{"series": "Guests making the same hops into vacancies of amorphous Ta₃₉Al₁₄N₄₇, in which only the guest changes", "guest": "In", "host": "amorphous Ta₃₉Al₁₄N₄₇", "what": "One In atom on a site of Ta, hopping into a vacancy of that site's element beside it. A real glass needn't diffuse by vacancies, which can close up, above all when it's warm.", "method": "Plane-wave PAW DFT in our DFT code, in neutral cells at the host's own lattice, with a Gaussian smearing of 0.1 eV and no vibrational terms. r²SCAN relaxed the atoms to about 0.025 eV/Å, and ran climbing-image elastic bands to 0.06, at the one k-point (¼, ¼, ¼) and without the program's default test that a top has only one unstable direction. Its energies are single points with a search for lower electronic states, on a shifted 2×2×2 mesh, with a smooth cutoff centred on 510 eV, and are extrapolated to no smearing. PBEsol and RPBE have the same structures, scaled to the host's volume in that functional, with no relaxation or search of their own, so a very low barrier can come out negative. They start from r²SCAN's state, or for a foreign guest from V to Ni afresh, with a moment on it.", "search": "The learned potential PET-MAD-S 1.6 tried 24 random vacancies, each with up to three of its nearest like atoms. 22 stayed open at both ends of a hop with a barrier, and each took its easiest such hop. r²SCAN ran 12 of them for the host's own atom, and these are among those that it confirmed. So they aren't a fair sample of all its sites, and probably favour that atom over a guest. A guest starts from that atom's band. The potential also relaxed three bowed paths for it, and r²SCAN ran the lowest that went another way, if that was about as low. Other neighbours' hops, and the vacancy's way back round the guest, weren't tried.", "definitions": "The substitution energy is that of exchanging a host atom for the guest, with both elements as reservoirs. It and the binding count from any lower state to which the host relaxed once its atom was put back (host_settled_by_eV). A vacancy's formation energy is against its own element too. The binding is positive where the guest makes the vacancy cheaper to form. The barrier is the path's top over its start. The activation over the host's own atom is the guest's barrier, less that atom's on the same hop and less the binding. An element's reference is its crystal, relaxed in each functional: body-centred tetragonal In; body-centred cubic Ta. A rate is (kT/h) exp(−barrier/kT), with that prefactor assumed, for a guest that is already at the start. It ignores the hop back, and so is no rate of diffusion. Neighbours lie within 0.45 Å of the sum of the two covalent radii. Charges and volumes are Bader's, and are null where the program warned of unstable basins at or beside the guest, and for Be, whose charges proved erratic. Moments are Hirshfeld's, and in a host that is otherwise no magnet a small one on the cell alone may be an artefact. atoms_near lists those within 3.6 Å of the guest, by their x, y and z from it in Å. band is at the one k-point, and gives each image's distance of the guest from its start in Å, and its energy in eV. Of the other bands, an unfinished one was usually stopped as too high, so its top is no saddle, and one to no well ends under 0.05 eV below its top. band's_warnings are the program's own codes. estimated_change_at_a_relaxed_volume_eV comes from the pressures and the bulk modulus, and isn't included in any value.", "lab_check": "This sort of host hasn't been checked. In metallic glasses, changes between guests in the main method's mean activation over the host's own atom missed those in measured activation energies of diffusion by 105% of their size.", "known_errors": "Sites differ, and one guest's barriers in one host scatter by a median 60% of their mean. A missed path leaves a barrier too high. Twice as many bowed paths from another seed moved 48 barriers by a mean of 0.000 eV (0.0% of their mean size). Going from the one k-point to the mesh moved 1309 barriers of voids and vacancies by a mean of 0.05 eV (5% of their mean size), and a 3×3×3 mesh then moved 16 voids' barriers by a mean of 0.02 eV (1% of their mean size). VASP's r²SCAN, on the same structures, differed from 23 barriers by a mean of 0.005 eV (0.5% of their mean size). The test of a top's order left 13 voids' barriers unchanged, 12 of them in metallic glasses. Three more, in trial cells of nitrides, gave no comparison, as the repeat found a lower start. No larger cell was tried.", "the_host": {"cells": "3 periodic cells with no surface, chosen from four or five for a low energy and no strong Bragg peak, though so small a cell can be partly ordered or demixed. Learned potentials quenched them from the melt (NEP89, under 1 GPa, at about 500 and 600 K/ps; PET-MAD-S 1.6 at about 200 K/ps), with springs to keep hot anions from pairing. The learned PET-MAD-S 1.6 annealed each briefly and kept whichever of 430 or more local disturbances, swaps of unlike atoms among them, lowered it, and r²SCAN relaxed it to about zero stress. Such a glass can still settle further, and a deposited film can be more porous, less pure or crystalline.", "atoms_in_a_cell": {"Al": 16, "N": 52, "Ta": 44}, "in_r²SCAN_without_spin": {"density_g_cm3": 11.05, "one_cell's_rough_bulk_modulus_GPa": 220, "states_at_the_Fermi_level_per_eV_and_atom": 0.23}}, "over_the_hops": {"on_Ta_sites": {"substitution_energy_eV": {"count": 4, "mean": {"r²SCAN": 2.84, "PBEsol": 3.0, "RPBE": 2.83}, "r²SCAN's_range": [3.73], "r²SCAN's_standard_error": 0.32, "methods'_agreement_beyond_0.05_eV": {"on_each_member's_sign": {"agree": 4, "disagree": 0}, "on_each_pair's_order": {"agree": 5, "disagree": 0, "too_close_to_tell": 1}}}, "binding_to_the_vacancy_eV": {"count": 3, "mean": {"r²SCAN": 0.0, "PBEsol": 0.0, "RPBE": -0.07}, "r²SCAN's_range": [0.7], "r²SCAN's_standard_error": 0.42, "methods'_agreement_beyond_0.05_eV": {"on_each_member's_sign": {"agree": 2, "disagree": 0, "too_close_to_tell": 1}, "on_each_pair's_order": {"agree": 3, "disagree": 0}}}, "barrier_eV": {"count": 3, "mean": {"PBEsol": 0.32, "RPBE": 0.21}, "r²SCAN's_range": [0.05, 0.42], "r²SCAN's_standard_error": 0.1, "methods'_agreement_beyond_0.05_eV": {"on_each_member's_sign": {"agree": 2, "disagree": 0, "too_close_to_tell": 1}, "on_each_pair's_order": {"agree": 3, "disagree": 0}}}, "activation_over_the_host's_own_atom_eV": {"count": 3, "mean": {"r²SCAN": -1.45, "PBEsol": -1.48, "RPBE": -1.41}, "r²SCAN's_range": [-2.74, -0.05], "methods'_agreement_beyond_0.05_eV": {"on_each_member's_sign": {"agree": 2, "disagree": 0, "too_close_to_tell": 1}, "on_each_pair's_order": {"agree": 3, "disagree": 0}}}}}, "hops": [{"hop": 1, "cell": 1, "between_sites_of": "Ta", "barrier_eV": {"r²SCAN": 0.42, "PBEsol": 0.67, "RPBE": 0.46}, "end_over_start_eV": {"r²SCAN": -0.59, "PBEsol": -0.27, "RPBE": -0.51}, "substitution_energy_eV": {"r²SCAN": 2.46, "PBEsol": 2.54, "RPBE": 2.49}, "binding_to_the_vacancy_eV": {"r²SCAN": 0.04, "PBEsol": 0.01, "RPBE": 0.04}, "activation_over_the_host's_own_atom_eV": {"r²SCAN": -1.58, "PBEsol": -1.31, "RPBE": -1.52}, "barrier_of_the_host's_own_atom_eV": {"r²SCAN": 1.95, "PBEsol": 1.96, "RPBE": 1.94}, "vacancy's_formation_energy_with_no_guest_eV": {"r²SCAN": 3.14, "PBEsol": 3.39, "RPBE": 2.72}, "log10_of_the_hop's_rate_per_s": {"100 °C": {"r²SCAN": 7.3, "PBEsol": 3.9, "RPBE": 6.7, "spread": 3.4}, "400 °C": {"r²SCAN": 10.0, "PBEsol": 8.1, "RPBE": 9.7, "spread": 1.9}}, "in_r²SCAN": {"with_no_vacancy": {"distance_from_the_site_Å": 0.3, "neighbours": {"N": {"count": 3, "shortest_Å": 2.44, "mean_Å": 2.48}, "Ta": {"count": 11, "shortest_Å": 2.94, "mean_Å": 3.12}}, "charge_e": 0.34, "volume_Å³": 17.7, "moment_μB": 0.0}, "at_the_start": {"neighbours": {"N": {"count": 3, "shortest_Å": 2.32, "mean_Å": 2.4}, "Ta": {"count": 10, "shortest_Å": 2.89, "mean_Å": 3.15}}, "charge_e": 0.57, "volume_Å³": 18.0, "moment_μB": 0.0, "atoms_near": "N 0.80 -0.55 -2.11; N -2.23 0.14 0.81; N 1.80 -1.61 0.64; Ta -1.74 2.04 1.08; N -1.99 -1.25 -1.88; Ta 0.58 2.97 -0.21; Ta 2.92 0.23 0.83; Ta -1.38 -0.35 2.71; Ta -2.60 -1.63 -0.04; Ta 0.79 1.85 2.36; Al 0.73 1.09 -2.88; Ta 2.45 -1.57 -1.34; Ta -0.46 -2.81 1.52; Ta -0.37 -2.06 -2.65; N 2.44 2.27 0.79; Ta 1.61 -1.19 2.86"}, "at_the_top": {"neighbours": {"Al": {"count": 1, "shortest_Å": 2.76, "mean_Å": 2.76}, "N": {"count": 3, "shortest_Å": 2.26, "mean_Å": 2.28}, "Ta": {"count": 4, "shortest_Å": 2.78, "mean_Å": 2.97}}, "charge_e": 0.84, "volume_Å³": 18.0, "moment_μB": 0.0}, "moving_most_across_the_top": "the guest", "at_the_end": {"neighbours": {"Al": {"count": 2, "shortest_Å": 2.95, "mean_Å": 2.99}, "N": {"count": 3, "shortest_Å": 2.32, "mean_Å": 2.39}, "Ta": {"count": 8, "shortest_Å": 2.84, "mean_Å": 3.17}}, "charge_e": 0.73, "volume_Å³": 16.8, "moment_μB": 0.0}, "jump_Å": 3.15, "neighbours_left_behind": 10, "other_atoms_that_moved_over_1_Å": [], "band": [[0.0, 0.0], [0.1, 0.02], [0.4, 0.17], [1.1, 0.36], [1.7, 0.26], [2.3, 0.0], [2.9, -0.51], [3.1, -0.61]], "moved_with_spin": false, "rise_in_the_cell's_pressure_from_start_to_top_GPa": 0.91, "estimated_change_at_a_relaxed_volume_eV": {"barrier": -0.03}}}, {"hop": 2, "cell": 1, "between_sites_of": "Ta", "no_barrier": "From both sites the guest relaxed to within 1 Å of one place, so it makes no hop between them.", "no_binding": "The guest's places with and without the vacancy are 3.0 Å apart, so the difference between two sites would count as binding.", "doubts": ["At the start, the guest lies over 1 Å from its place in the hop of the host's own atom."], "substitution_energy_eV": {"r²SCAN": 2.85, "PBEsol": 3.12, "RPBE": 2.88}, "barrier_of_the_host's_own_atom_eV": {"r²SCAN": 0.77, "PBEsol": 0.67, "RPBE": 0.74}, "vacancy's_formation_energy_with_no_guest_eV": {"r²SCAN": 3.38, "PBEsol": 4.07, "RPBE": 2.87}, "in_r²SCAN": {"with_no_vacancy": {"distance_from_the_site_Å": 0.6, "neighbours": {"Al": {"count": 2, "shortest_Å": 2.8, "mean_Å": 2.92}, "N": {"count": 3, "shortest_Å": 2.21, "mean_Å": 2.32}, "Ta": {"count": 7, "shortest_Å": 2.76, "mean_Å": 3.14}}, "charge_e": 0.81, "volume_Å³": 15.7, "moment_μB": 0.0}, "at_the_start": {"neighbours": {"Al": {"count": 1, "shortest_Å": 2.8, "mean_Å": 2.8}, "N": {"count": 6, "shortest_Å": 2.2, "mean_Å": 2.26}, "Ta": {"count": 5, "shortest_Å": 3.13, "mean_Å": 3.25}}, "charge_e": 1.76, "volume_Å³": 12.4, "moment_μB": 0.0, "atoms_near": "N 2.00 -0.70 0.61; N -1.51 -1.43 -0.77; N 0.60 -0.14 -2.16; N 1.05 1.97 0.28; N -1.76 1.30 -0.58; N -0.99 0.46 2.09; Al -0.31 -1.74 -2.17; Ta 0.43 2.15 2.23; Ta 2.89 1.27 0.44; Ta -2.90 -0.13 -1.43; Ta -2.47 1.67 1.32; Al 2.38 -0.48 -2.38; Ta 1.97 -0.81 2.68; Al -0.46 0.85 -3.33"}}}, {"hop": 3, "cell": 2, "between_sites_of": "Ta", "barrier_eV": {"PBEsol": 0.33, "RPBE": 0.19}, "end_over_start_eV": {"PBEsol": -0.64, "RPBE": -0.65}, "substitution_energy_eV": {"PBEsol": 2.5, "RPBE": 2.2}, "binding_to_the_vacancy_eV": {"PBEsol": -0.8, "RPBE": -0.92}, "activation_over_the_host's_own_atom_eV": {"r²SCAN": -0.05, "PBEsol": -0.28, "RPBE": -0.02}, "barrier_of_the_host's_own_atom_eV": {"r²SCAN": 1.05, "PBEsol": 1.41, "RPBE": 1.13}, "vacancy's_formation_energy_with_no_guest_eV": {"r²SCAN": 2.57, "PBEsol": 2.83, "RPBE": 1.99}, "log10_of_the_hop's_rate_per_s": {"100 °C": {"r²SCAN": 9.4, "PBEsol": 8.4, "RPBE": 10.4, "spread": 2.0}, "400 °C": {"r²SCAN": 11.2, "PBEsol": 10.7, "RPBE": 11.7, "spread": 1.0}}, "in_r²SCAN": {"with_no_vacancy": {"distance_from_the_site_Å": 0.3, "neighbours": {"N": {"count": 2, "shortest_Å": 2.26, "mean_Å": 2.3}, "Ta": {"count": 6, "shortest_Å": 2.9, "mean_Å": 3.05}}, "charge_e": 0.85, "volume_Å³": 18.2, "moment_μB": 0.0}, "at_the_start": {"neighbours": {"N": {"count": 4, "shortest_Å": 2.02, "mean_Å": 2.18}, "Ta": {"count": 7, "shortest_Å": 3.06, "mean_Å": 3.34}}, "charge_e": 1.62, "volume_Å³": 14.7, "moment_μB": 0.0}, "at_the_top": {"neighbours": {"N": {"count": 3, "shortest_Å": 1.97, "mean_Å": 2.1}, "Ta": {"count": 5, "shortest_Å": 2.81, "mean_Å": 3.17}}, "charge_e": 1.39, "volume_Å³": 16.2, "moment_μB": 0.0, "atoms_near": "N -0.07 -1.96 0.20; N -1.94 0.73 0.56; N 0.65 1.86 0.94; N 2.59 -0.45 0.31; Ta -1.17 2.55 0.01; Ta 1.62 -2.31 -0.72; N 1.31 0.83 -2.82; Ta 2.82 0.56 -1.46; N -1.02 2.32 -2.17; N -1.24 -0.68 3.05; Ta 2.58 1.23 1.80; N 1.74 -0.57 2.91; Ta -2.90 0.01 1.99"}, "moving_most_across_the_top": "the guest", "at_the_end": {"neighbours": {"N": {"count": 5, "shortest_Å": 2.04, "mean_Å": 2.23}, "Ta": {"count": 5, "shortest_Å": 3.09, "mean_Å": 3.19}}, "charge_e": 1.71, "volume_Å³": 13.2, "moment_μB": 0.0}, "jump_Å": 2.5, "neighbours_left_behind": 6, "other_atoms_that_moved_over_1_Å": [], "band": [[0.0, 0.0], [0.1, 0.14], [0.1, 0.18], [0.2, 0.06], [0.4, 0.09], [0.7, 0.17], [1.1, 0.23], [1.6, 0.29], [1.9, 0.02], [2.4, -0.69], [2.5, -0.79]], "moved_with_spin": false, "rise_in_the_cell's_pressure_from_start_to_top_GPa": 1.08, "estimated_change_at_a_relaxed_volume_eV": {"barrier": -0.03}}}, {"hop": 4, "cell": 3, "between_sites_of": "Ta", "doubts": ["Some of these results are doubtful; see the notes after them."], "barrier_eV": {"r²SCAN": 0.05, "PBEsol": -0.04, "RPBE": -0.03}, "end_over_start_eV": {"r²SCAN": -0.3, "PBEsol": -0.48, "RPBE": -0.41}, "substitution_energy_eV": {"r²SCAN": 3.73, "PBEsol": 3.83, "RPBE": 3.73}, "binding_to_the_vacancy_eV": {"r²SCAN": 0.7, "PBEsol": 0.8, "RPBE": 0.68}, "activation_over_the_host's_own_atom_eV": {"r²SCAN": -2.74, "PBEsol": -2.85, "RPBE": -2.67}, "barrier_of_the_host's_own_atom_eV": {"r²SCAN": 2.09, "PBEsol": 2.01, "RPBE": 1.96}, "vacancy's_formation_energy_with_no_guest_eV": {"r²SCAN": 1.34, "PBEsol": 1.52, "RPBE": 1.1}, "log10_of_the_hop's_rate_per_s": {"100 °C": {"r²SCAN": 12.2, "PBEsol": 12.9, "RPBE": 12.9, "spread": 0.7}, "400 °C": {"r²SCAN": 12.7, "PBEsol": 13.1, "RPBE": 13.1, "spread": 0.4}}, "in_r²SCAN": {"with_no_vacancy": {"distance_from_the_site_Å": 0.3, "neighbours": {"N": {"count": 4, "shortest_Å": 2.16}, "Ta": {"count": 8, "shortest_Å": 2.78, "mean_Å": 3.02}}, "charge_e": 0.84, "volume_Å³": 15.0, "moment_μB": 0.0}, "at_the_start": {"neighbours": {"N": {"count": 4, "shortest_Å": 2.31, "mean_Å": 2.36}, "Ta": {"count": 8, "shortest_Å": 2.86, "mean_Å": 3.14}}, "charge_e": 0.75, "volume_Å³": 17.6, "moment_μB": 0.0, "atoms_near": "N -0.42 1.86 1.30; N -1.55 -1.47 0.93; N 1.19 0.44 -1.95; N 0.24 -2.05 -1.40; Ta -2.32 1.56 0.62; Ta 1.32 1.59 2.26; Ta 2.12 -0.83 2.07; Ta 2.89 0.69 -0.87; Ta -0.05 -0.89 -3.00; Ta 2.30 -2.11 -0.50; Ta -0.64 -3.15 0.08; Al -0.91 -1.98 2.70; Ta -1.79 1.45 -2.61"}, "at_the_top": {"neighbours": {"N": {"count": 2, "shortest_Å": 2.23}, "Ta": {"count": 8, "shortest_Å": 2.84, "mean_Å": 3.09}}, "charge_e": 0.36, "volume_Å³": 20.2, "moment_μB": 0.0, "atoms_near": "N -0.62 1.13 1.83; N 1.40 -0.85 -1.69; Ta -2.49 0.77 1.13; Ta -1.90 0.69 -2.12; Ta 2.90 -0.01 -0.39; N -0.15 -2.86 -1.02; Ta 1.16 0.89 2.73; Ta 1.20 0.87 -2.77; Ta -0.21 -1.70 -2.65; N -1.81 -2.20 1.43; Ta 1.84 -2.60 -0.39; N 2.65 1.63 1.12; Ta 1.92 -1.52 2.41; N -3.51 0.00 -0.65"}, "moving_most_across_the_top": "the guest", "at_the_end": {"neighbours": {"Al": {"count": 2, "shortest_Å": 2.74, "mean_Å": 2.76}, "N": {"count": 1, "shortest_Å": 2.26, "mean_Å": 2.26}, "Ta": {"count": 7, "shortest_Å": 2.86, "mean_Å": 3.07}}, "charge_e": null, "moment_μB": 0.0}, "jump_Å": 2.4, "neighbours_left_behind": 7, "other_atoms_that_moved_over_1_Å": [], "band": [[0.0, 0.0], [0.1, 0.03], [0.9], [1.9, 0.05], [2.5, -0.04], [2.4, -0.09], [2.4, -0.47], [2.4, -0.77], [2.3, -0.15], [2.4, -0.12], [2.4, -0.15]], "band's_warnings": ["neb_end_point"], "moved_with_spin": false, "rise_in_the_cell's_pressure_from_start_to_top_GPa": 0.32, "estimated_change_at_a_relaxed_volume_eV": {"barrier": 0.0}}, "notes_on_the_results": {"doubts": ["Between its ends the band dips 0.6 eV below both, so the barrier isn't that of leaving the lowest state on the way."]}}], "run_times": ["r²SCAN relaxations and elastic bands in our DFT code, for a hop into a vacancy, 4 runs (111 atoms): 35 to 70 s each on one H200.", "searches for lower electronic states, and single points in r²SCAN, PBEsol and RPBE, in our DFT code, 7 runs (111 to 112 atoms): 40 to 117 s each on one H200.", "a search for paths on the learned potential PET-MAD-S 1.6, 4 runs (111 atoms): 78 to 644 s each on 4 vCPUs (AMD EPYC, Intel Xeon).", "r²SCAN relaxations and elastic bands in our DFT code, for a hop into a vacancy, 4 runs (111 atoms): 19 to 71 s each on one H100.", "searches for lower electronic states, and single points in r²SCAN, PBEsol and RPBE, in our DFT code, 8 runs (111 to 112 atoms): 39 to 115 s each on one H100.", "r²SCAN relaxations in our DFT code, of a guest on the host's site, 4 runs (112 atoms): 213 to 351 s each on 8 vCPUs (AMD EPYC 9755, Intel Xeon 6975P-C).", "r²SCAN relaxation of an element's crystal in our DFT code, 2 runs (1 atoms): 11 to 19 s each on 8 vCPUs (AMD EPYC).", "PBEsol relaxation of an element's crystal in our DFT code, 2 runs (1 atoms): 8 to 16 s each on 8 vCPUs (AMD EPYC).", "RPBE relaxation of an element's crystal in our DFT code, 2 runs (1 atoms): 9 to 20 s each on 8 vCPUs (AMD EPYC)."]}